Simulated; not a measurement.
{"formula": "LaTiPd6", "space_group": "P4/mmm", "property": "relaxed structure and formation energy", "method": {"name": "r²SCAN", "program": "dft", "known_error": "On alloys and other crystals with few anions or none in our tests, it missed measured formation enthalpies by 0.05 eV per atom and volumes by 1.5% on average. Its competing phases and elements may have used any of our builds. Put on one zero, their energies agreed within 0.13 meV per atom in nine of ten, but about one magnetic run in fifty ended in another state."}, "notes": ["A learned potential took the relaxation's first steps, and DFT finished it. No distortion of lower symmetry was looked for, except any that an order of spins or orbitals brings, so the crystal may be unstable against one.", "The hull is built from a list of measured and predicted phases of these elements, in the same method. Most of those were relaxed by a learned potential and then loosely by DFT, which in a few left the potential's cell as it was.", "In our tests the cohesive energies of 22 transition metals missed by 0.4 eV per atom on average, and a compound carries its elements' errors in proportion.", "The states at the Fermi level are averaged over about 0.1 eV.", "A label such as Pd1 counts that element's sites, in the structure's order.", "Our list of phases has no other structure of this formula, so none was compared."], "values": {"formation_energy_eV_per_atom": -0.714, "energy_above_hull_meV_per_atom": 25, "cohesive_energy_eV_per_atom": 4.87, "band_gap_eV": 0.0, "states_at_fermi_level_per_eV_per_atom": 0.25, "unenhanced_sommerfeld_coefficient_mJ_per_K2_per_mol_of_atoms": 0.58, "density_g_per_cm3": 10.3, "volume_Å3_per_atom": 16.62, "magnetic_order": "none", "dimensions_of_bonding": 3, "is_polar": false, "nearest_neighbours_Å": {"Pd–Pd": 2.73, "Ti–Pd": 2.73, "La–Pd": 2.87}, "neighbours": {"La": "12 Pd (4 at 2.87 and 8 at 3.00 Å) [cuboctahedron]", "Ti": "12 Pd (8 at 2.73 and 4 at 2.87 Å) [cuboctahedron]", "Pd1": "4 La at 2.87 Å and 8 Pd at 3.00 Å [cuboctahedron]", "Pd2": "8 Pd at 2.73 Å and 4 Ti at 2.87 Å [cuboctahedron]", "Pd3": "2 Ti at 2.73 Å, 8 Pd (2 at 2.73, 4 at 2.87 and 2 at 3.00 Å) and 2 La at 3.00 Å [cuboctahedron]"}, "lowest_mixture_of_other_formulas": [{"formula": "LaPd3", "space_group": "Pm-3m", "share_of_atoms": 0.5, "formation_energy_eV_per_atom": -0.82, "structure_is_from": "the Materials Project"}, {"formula": "TiPd3", "space_group": "P6_3/mmc", "share_of_atoms": 0.5, "formation_energy_eV_per_atom": -0.658, "structure_is_from": "the Materials Project"}], "energy_above_that_mixture_meV_per_atom": 25}, "structure": {"cell": {"a": 4.063, "c": 8.057}, "sites": [["La", "1a", 0, 0, 0], ["Ti", "1b", 0, 0, 0.5], ["Pd", "1c", 0.5, 0.5, 0], ["Pd", "1d", 0.5, 0.5, 0.5], ["Pd", "4i", 0, 0.5, 0.2743]], "relaxed_in": "r²SCAN", "before_relaxation": {"source": "a calculated one from the Alexandria database", "space_group": "P4/mmm", "cell": {"a": 4.088, "c": 8.133}, "sites": [["La", "1a", 0, 0, 0], ["Ti", "1b", 0, 0, 0.5], ["Pd", "1c", 0.5, 0.5, 0], ["Pd", "1d", 0.5, 0.5, 0.5], ["Pd", "4i", 0, 0.5, 0.273]]}}, "notes_on_the_results": {"notes": ["The formation energy is relative to double hcp La, ω-Ti (lower in r²SCAN than its usual form) and fcc Pd (ferromagnetic in r²SCAN, unlike the real metal; the moments lower that metal by about 10 meV per Pd atom).", "The relaxed crystal is itself among the listed phases, one from Alexandria.", "No lower state came from starting with parallel or opposed spins."]}, "run_times": {"relaxation_and_ground_state": ["The learned potential PET-MAD, first guess at the structure, which DFT may not use (8 atoms): 10 s on 4 vCPUs (Intel Xeon).", "r²SCAN single point, 11 runs: from 7 s (8 atoms, 216 k-points, light settings) to 27 s (16 atoms, 144 k-points, spin-polarised, light settings) on 4 vCPUs (AMD EPYC), summing to 2.5 min.", "r²SCAN single point (16 atoms, 144 k-points, spin-polarised, light settings): 16 s on 16 vCPUs (AMD EPYC).", "r²SCAN relaxation (8 atoms, 294 k-points, 4 steps): 16 s on 4 vCPUs (AMD EPYC).", "r²SCAN single point with band energies (8 atoms, 384 k-points, bands at 160 k-points): 17 s on 4 vCPUs (AMD EPYC).", "Together these used 17 vCPU-minutes."]}}